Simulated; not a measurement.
{"formula": "Zn3Al2S6", "space_group": "R3", "property": "refractive index and optical absorption", "method": {"name": "r²SCAN by independent particles, moved to HSE06's gap, without excitons, local fields, phonons or spin–orbit coupling", "program": "dft", "known_error": "In our tests on 54 crystals with direct gaps over 1.2 eV, it missed the refractive index measured below the gap by 3% on average, while Abbe numbers were about a quarter too high, and absorption near the edge was often only half the measured."}, "notes": ["The onsets share the error of HSE06's gap. In our tests on 150 semiconductors to which it gave 1 to 4 eV, HSE06 missed the measured gap by 0.3 eV on average, and was up to about 1 eV too narrow in ionic ones.", "The remaining notes are on the crystal's structure and ground state.", "The gap in r²SCAN is typically 20 to 30% too narrow, by our tests."], "structure": {"cell": {"a": 6.558, "c": 18.353}, "sites": [["Zn", "9b", 0.005, 0.3172, 0], ["Al", "3a", 0, 0, 0.1653], ["Al", "3a", 0, 0, 0.5019], ["S", "3a", 0, 0, 0.2898], ["S", "3a", 0, 0, 0.6268], ["S", "3a", 0, 0, 0.9505], ["S", "9b", 0.0148, 0.3352, 0.1276]], "relaxed_in": "r²SCAN", "starting_structure": "a calculated one from the Materials Project"}, "values": {"refractive_index_at_long_wavelengths": 2.21, "electronic_permittivity": 4.89, "refractive_index_at_589_nm": 2.29, "refractive_index_at_589_nm_by_polarisation": {"across c": 2.28, "along c": 2.3}, "birefringence_at_long_wavelengths": 0.022, "birefringence_at_589_nm": 0.024, "abbe_number": 22, "onset_of_direct_absorption_at_1_per_μm_eV": 3.97, "onset_above_band_gap_eV": 0.2, "onset_of_direct_absorption_at_10_per_μm_eV": 4.88, "direct_absorption_at_589_nm_per_μm": 0, "efficiency_of_an_ideal_solar_cell_0.5_μm_thick_by_direct_absorption_percent": 0.1}, "ground_state": {"method": "r²SCAN", "program": "dft", "energy_above_hull_meV_per_atom": 25, "magnetic_order": "none"}, "notes_on_the_results": {"notes": ["Every transition is moved up by 0.61 eV, which makes the least direct gap 3.78 eV, as in HSE06. That is also its band gap.", "The transition across r²SCAN's least direct gap, at Γ, is allowed: its Kane energy 2|p|²/m is 2.14 eV, as a mean over polarisations (0.00 across c and 6.4 along c).", "Some polarisation reaches 1 per μm at 3.81 eV, and at 4.04 eV all of them do, a spread of 0.23 eV. By axis, it is first reached at 4.04 eV across c and 3.81 eV along c.", "Up to 11 eV, the mean ε₂, smoothed, has a peak of 10 at 6.7 eV."]}, "run_times": {"this_property": ["HSE06 single point with band energies (11 atoms, 25 k-points, bands at 5 k-points): 18 s on 16 vCPUs (AMD EPYC).", "r²SCAN single point with independent-particle optics, 2 runs (11 atoms, 98 k-points): 21 s (1 k-point for the optics, 21 empty bands) and 2.4 min (44 empty bands) on 4 vCPUs.", "Together these used 16 vCPU-minutes."]}}